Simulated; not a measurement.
{"formula": "Sr3LaY2Te6", "space_group": "C2/m", "property": "Bader charges", "method": {"name": "r²SCAN+rVV10, with Bader's analysis of the density", "program": "our DFT code", "known_error": "In our tests on over 100 crystals, our DFT code's and VASP's mean charges of an element differed by 0.01 e in the median, and by about 0.3 e at most, in perchlorates, where our DFT code's match a calculation with all the electrons."}, "notes": ["A Bader charge is not an oxidation state: in a salt it's usually smaller, and in an alloy it also counts how the atoms share the space.", "Our own script averages the atoms' charges, and gives any maximum of the density on a bond between two like atoms of a non-metal or metalloid to those atoms.", "Electrons between the atoms, as in an electride, count as an atom's unless the density has a maximum there.", "The values leave out spin–orbit coupling."], "values": {"mean_charges_e": {"Sr": 1.41, "La": 1.53, "Y": 1.72, "Te": -1.53}, "mean_basin_volumes_Å3": {"Sr": 20.2, "La": 24.7, "Y": 17.8, "Te": 46.3}}, "structure": {"cell": {"a": 7.811, "b": 13.535, "c": 7.974, "beta": 109.08}, "sites": [["Sr", "2a", 0, 0, 0], ["Sr", "4g", 0, 0.3374, 0], ["La", "2d", 0, 0.5, 0.5], ["Y", "4h", 0, 0.1678, 0.5], ["Te", "4i", 0.2342, 0, 0.7345], ["Te", "8j", 0.2487, 0.1717, 0.262]], "relaxed_in": "r²SCAN+rVV10", "starting_structure": "a calculated one from the Alexandria database"}, "ground_state": {"method": "r²SCAN+rVV10", "program": "our DFT code", "energy_above_hull_meV_per_atom": 44, "magnetic_order": "none"}, "run_times": {"this_property": ["Our DFT code, r²SCAN+rVV10 single point with Bader charges (12 atoms, 240 k-points): 24 s on 16 vCPUs (AMD EPYC)."]}}